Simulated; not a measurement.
{"formula": "Zn3GaAlSe6", "space_group": "R3", "property": "quasiparticle band gap", "method": {"name": "G₀W₀ from r²SCAN, without phonons or spin–orbit coupling, but for the values that name the coupling", "program": "dft", "known_error": "In our tests on 44 semiconductors without heavy atoms, none an oxide, G₀W₀ from r²SCAN missed the measured band gap by 0.15 eV on average, and was more often too wide."}, "notes": ["For the gap with spin–orbit coupling, each band edge is moved as the coupling moves it in r²SCAN.", "Excitons absorb light below this gap: by some tens of meV in a covalent semiconductor, by up to several tenths of an eV in an oxide, and by 1 to 4 eV where molecular ions or separate groups, such as NO₂⁻ or VO₄³⁻, hold them.", "The DFT code gives the quasiparticle levels, and our own scripts extrapolate them in plane waves and k-points and interpolate them onto a denser mesh of k-points."], "values": {"band_gap_eV": 3.02, "gap_type": "direct", "valence_top_at": "Γ", "conduction_bottom_at": "Γ", "least_direct_gap_eV": 3.02, "numerical_error_eV": 0.06, "quasiparticle_weight_at_valence_top": 0.78, "quasiparticle_weight_at_conduction_bottom": 0.8, "gap_between_the_same_states_in_r²SCAN_eV": 2.11, "gap_between_the_same_states_with_bare_exchange_eV": 8.5, "band_gap_with_spin_orbit_eV": 2.94, "least_direct_gap_with_spin_orbit_eV": 2.94}, "structure": {"cell": {"a": 6.867, "c": 19.354}, "sites": [["Zn", "9b", 0.0057, 0.3154, 0], ["Ga", "3a", 0, 0, 0.1647], ["Al", "3a", 0, 0, 0.5006], ["Se", "3a", 0, 0, 0.2907], ["Se", "3a", 0, 0, 0.6261], ["Se", "3a", 0, 0, 0.9478], ["Se", "9b", 0.0005, 0.3363, 0.127]], "relaxed_in": "r²SCAN", "starting_structure": "a calculated one, made by putting other elements into a structure from the Materials Project or the Crystallography Open Database and relaxing it with the learned potential PET-OMat"}, "ground_state": {"method": "r²SCAN", "program": "dft", "energy_above_hull_meV_per_atom": 22, "band_gap_eV": 2.1, "magnetic_order": "none"}, "notes_on_the_results": {"notes": ["On 25 k-points, with the screening and the empty bands cut off at 100 eV, G₀W₀'s gap is an unconverged 3.00 eV. Extrapolating the mesh, from 8 and 25 points, changes that by +0.04 eV. Extrapolating the basis, by runs with harder PAW files and cutoffs of up to 260 eV on a coarser mesh, and by a remainder that is fitted to higher cutoffs in small cells, changes it by −0.02 eV. The numerical error is about ±0.06 eV, mostly from the basis."]}, "run_times": {"this_property": ["G₀W₀@r²SCAN quasiparticle energies with their ground state, 3 runs (11 atoms): from 11 s (4 k-points, 672 bands, 100 eV screening cutoff) to 28 s (4 k-points, 738 bands, 105 eV screening cutoff) on 4 vCPUs (Intel Xeon), summing to 59 s.", "G₀W₀@r²SCAN quasiparticle energies with their ground state, 3 runs (11 atoms): from 20 s (4 k-points, 1,362 bands, 165 eV screening cutoff) to 57 s (4 k-points, 2,602 bands, 260 eV screening cutoff) on 16 vCPUs (Intel Xeon), summing to 1.9 min.", "r²SCAN single point with band energies, 2 runs (11 atoms, 50 k-points): 14 s (bands at 4 k-points) and 15 s (bands at 2 k-points) on 4 vCPUs (Intel Xeon).", "r²SCAN+SOC single point with band energies (11 atoms, 50 k-points, with a search for the band edges over many further k-points): 39 s on 16 vCPUs (Intel Xeon).", "Together these used 46 vCPU-minutes."]}}